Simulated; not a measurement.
{"formula": "Sc3SbSe2", "space_group": "C2/c", "property": "plasma frequency and Fermi velocity", "method": {"name": "r²SCAN", "program": "The DFT code and BoltzTraP2 26.3.1", "known_error": "In our tests on 28 metals, its plasma frequencies missed the measured ones by 13% in the median and were mostly too high, most of all in the magnets Fe and FeSn, at 1.7 and 2.6 times the measured."}, "notes": ["BoltzTraP2 interpolated the bands from 14274 irreducible k-points. The sums over the Fermi surface are at 300 K, without spin–orbit coupling. The plasma frequency is Drude's, unscreened. All electrons are taken to have one mean free path λ, which isn't calculated. Correlations that make electrons heavier are left out."], "structure": {"cell": {"a": 6.871, "b": 11.901, "c": 6.866, "beta": 109.44}, "sites": [["Sc", "4c", 0.25, 0.25, 0], ["Sc", "8f", 0.2337, 0.0888, 0.4966], ["Sb", "4e", 0, 0.5791, 0.25], ["Se", "4e", 0, 0.2537, 0.25], ["Se", "4e", 0, 0.9161, 0.25]], "relaxed_in": "r²SCAN", "starting_structure": "a calculated one from the Alexandria database"}, "values": {"plasma_frequency_eV": 3.89, "rms_fermi_velocity_1e5_m_per_s": 4.92, "resistivity_times_mean_free_path_1e-16_ohm_m2": 17.0, "lowest_plasma_frequency_eV": 3.29, "highest_plasma_frequency_eV": 4.34, "resistivity_times_mean_free_path_along_best_axis_1e-16_ohm_m2": 14.2, "resistivity_times_mean_free_path_along_worst_axis_1e-16_ohm_m2": 21.8}, "ground_state": {"method": "r²SCAN", "program": "dft", "energy_above_hull_meV_per_atom": 42, "magnetic_order": "none"}, "notes_on_the_results": {"notes": ["The plasma frequency is 4.34 eV at 12° from [101], 3.96 along b and 3.29 at 12° from [10−1], with a root mean square of 3.89. On their own k-mesh, these sums have 0.53 states per eV and atom at the Fermi level.", "The resistivity times λ is 14.2 × 10⁻¹⁶ Ω m² at 19° from the normal to the ab plane, 16.6 along b and 21.8 at 19° from a, with a harmonic mean of 17.0."]}, "run_times": {"this_property": ["r²SCAN single point with band energies, 20 runs (12 atoms, 192 k-points): from 14 s (bands at 94 k-points) to 2.7 min (bands at 1,785 k-points) on 16 vCPUs, summing to 22 min.", "BoltzTraP2, band interpolation and Boltzmann transport, 4 runs (12 atoms, 7 bands): from 4 s (94 irreducible k-points) to 21 s (1,810 irreducible k-points) on 4 vCPUs (AMD EPYC), summing to 37 s.", "BoltzTraP2, band interpolation and Boltzmann transport, 2 runs (12 atoms, 7 bands): 67 s (4,906 irreducible k-points) and 14 min (14,274 irreducible k-points) on 32 vCPUs.", "Together these used 14 vCPU-hours."]}}